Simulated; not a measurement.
{"formula": "PrCd2", "space_group": "P6/mmm", "property": "vacancy", "of": {"defect": "Pr vacancy", "charge": 0}, "method": {"name": "r²SCAN supercell, relaxed in a fixed cell", "program": "our DFT code", "known_error": "In 25 pure metals the vacancy's energy was 0.3 eV from the measured one on average and up to 1.1 eV off; no alloy or metallic compound was checked, and of magnetic compounds only two oxides, whose O vacancies were 0.3 and 0.9 eV too high."}, "notes": ["It is in a supercell of 48 atoms that repeats every 10.1 Å.", "Its cell was run without spin, so no moment was looked for.", "The 4f electrons of Pr are held in the core, so their moments are left out, and their number can't change beside a vacancy.", "In the compound the chemical potential of Pr is at most its element's, and wherever it is lower, the vacancy costs less by as much.", "The remaining notes are on the crystal's structure and ground state.", "A measured crystal that otherwise matches it is reported with a distortion to a lower symmetry, which the calculated one lacks.", "Pr is calculated as trivalent, with its 4f electrons held in the core, so their moment and levels are left out. Its PAW file is pslibrary's, regenerated with an added f projector that was set by agreement with VASP."], "caution": "Some of these results are doubtful; see the notes after them.", "values": {"formation_energy_with_its_atom_put_in_its_element_eV": 2.16, "the_same_with_no_atom_moved_eV": 2.27, "element_as": "double hcp Pr (space group P6_3/mmc)", "change_of_net_moment_without_4f_moments_muB": null}, "structure": {"cell": {"a": 5.037, "c": 3.561}, "sites": [["Pr", "1a", 0, 0, 0], ["Cd", "2d", "1/3", "2/3", 0.5]], "relaxed_in": "r²SCAN", "starting_structure": "a measured one from the Crystallography Open Database"}, "ground_state": {"method": "r²SCAN", "program": "our DFT code", "energy_above_hull_meV_per_atom": 0, "magnetic_order_without_4f_moments": "none"}, "notes_on_the_results": {"notes": ["The energy with no atom moved is rough, since it adds the gain by relaxing as found on the relaxation's coarser k-points.", "Relaxing moves the nearest atoms: 12 Cd by 0.03 Å inwards; 2 Pr by 0.17 Å inwards.", "The final run's finer k-points lowered the vacancy's energy by 0.14 eV, which is included. A learned potential (PET-OMat) gave DFT its first guess, and found no other low minimum by pushing the atoms around this vacancy.", "The remaining notes are on the crystal's structure and ground state.", "The crystal's relaxation began in space group P-3m1 with 3 atoms in the primitive cell, and ended within 0.03 Å of the higher symmetry of space group P6/mmm.", "An estimate puts this formula's other structure higher. It rests on a stored DFT result in VASP's r²SCAN, shifted by a fit to the scale of our DFT code's r²SCAN. Only the shift depends on a structure that a learned potential relaxed."]}, "run_times": {"this_property": ["The learned potential PET-OMat, relaxations of a supercell with a vacancy (47 atoms, 1 defect position): 24 s on 16 vCPUs (AMD EPYC).", "Our DFT code, r²SCAN relaxation in a fixed cell, 2 runs (18 k-points): 33 s (47 atoms, 4 steps) and 54 s (48 atoms, 3 steps) on 16 vCPUs.", "Our DFT code, r²SCAN single point, 2 runs (3 atoms): 5 s (288 k-points) and 14 s (2,304 k-points) on 4 vCPUs (AMD EPYC).", "Our DFT code, r²SCAN single point, 2 runs (47 atoms): 33 s (18 k-points) and 84 s (144 k-points) on 16 vCPUs (AMD EPYC).", "Together these used 62 vCPU-minutes.", "Its runs, timed or not, include those on the perfect crystal, but not any shared ones behind its element's energy."]}}